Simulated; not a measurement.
{"formula": "CsAuPaS3", "space_group": "Cmcm", "property": "relaxed structure and formation energy", "method": {"name": "r²SCAN+rVV10", "program": "dft", "known_error": "On compounds of Pa to Cm in our tests, with or without rVV10, it missed over 50 measured formation enthalpies by 0.07 to 0.08 eV per atom and 147 volumes by 2.2% on average. Its competing phases and elements may have used any of our builds. Put on one zero, their energies agreed within 0.13 meV per atom in nine of ten, but about one magnetic run in fifty ended in another state."}, "notes": ["The values with spin–orbit coupling rest on a further run, with no atom moved and the spins started along c. All the others leave it out. With Pa to Cm we haven't tested the coupling's effect on the formation energy against measurement, and it can differ much between functionals and between programs.", "The hull is built from a list of measured and predicted phases of these elements, in the same method. Most of those were relaxed by a learned potential and then loosely by DFT, which in a few left the potential's cell as it was.", "In our tests the cohesive energies of 22 transition metals missed by 0.4 eV per atom on average, and a compound carries its elements' errors in proportion.", "In our tests the cohesive energies of Th to Cm missed by up to 1 eV per atom.", "A label such as S1 counts that element's sites, in the structure's order.", "The formation energy is relative to bcc Cs, fcc Au, tetragonal Pa and orthorhombic S₈.", "Our list of phases has no other structure of this formula, so none was compared.", "Few compounds of Pa have been made, so a missing competing phase is likelier than usual.", "A partly filled 5f shell has several states in r²SCAN, and a calculation can end in one that is up to 0.1 eV per atom above the lowest, with another gap and another ranking of the magnetic orders.", "The moments on protactinium are the spins alone, without the orbital moment, which opposes the spin and is usually as large or larger. The real moments on protactinium, and their order, may be quite different, or they may vanish.", "Protactinium has no stable isotope, so this crystal is radioactive.", "Its gap is called direct or indirect in the zone of the magnetic cell, which is twice as large as the crystal's primitive cell and folds its bands. r²SCAN puts the filled 5f levels of protactinium too high and the empty ones too low, so the real gap may be much wider than r²SCAN's.", "With spin–orbit coupling a gap in r²SCAN+rVV10 is usually too narrow, so it needn't be nearer the real one than the gap without.", "r²SCAN+rVV10 can choose the wrong magnetic order, or give one to a crystal that really has none."], "structure": {"cell": {"a": 4.13, "b": 15.243, "c": 10.483}, "sites": [["Cs", "4c", 0, 0.2598, 0.25], ["Au", "4c", 0, 0.5543, 0.25], ["Pa", "4a", 0, 0, 0], ["S", "4c", 0, 0.9448, 0.25], ["S", "8f", 0, 0.3809, 0.5393]], "relaxed_in": "r²SCAN+rVV10", "before_relaxation": {"source": "a guess, made by putting other elements into a known structure and scaling its cell", "space_group": "Cmcm", "cell": {"a": 4.142, "b": 15.332, "c": 10.619}, "sites": [["Cs", "4c", 0, 0.2592, 0.25], ["Au", "4c", 0, 0.5445, 0.25], ["Pa", "4a", 0, 0, 0], ["S", "4c", 0, 0.9443, 0.25], ["S", "8f", 0, 0.382, 0.5381]]}}, "values": {"formation_energy_eV_per_atom": -1.425, "energy_above_hull_meV_per_atom": 114, "cohesive_energy_eV_per_atom": 4.87, "band_gap_eV": 0.76, "gap_is_direct": true, "least_direct_gap_eV": 0.76, "density_g_per_cm3": 6.61, "volume_Å3_per_atom": 27.5, "magnetic_order": "antiferromagnetic", "kind_of_order_is_decided_in_this_method": true, "net_moment_μB_per_formula_unit": 0.0, "formation_energy_with_spin_orbit_eV_per_atom": -1.417, "band_gap_with_spin_orbit_eV": 0.58, "dimensions_of_bonding": 3, "is_polar": false, "nearest_neighbours_Å": {"Au–S": 2.42, "Pa–S": 2.75, "Cs–S": 3.5}, "neighbours": {"Cs": "8 S (2 at 3.50, 2 at 3.55 and 4 at 3.71 Å)", "Au": "4 S (2 at 2.42 and 2 at 2.66 Å) and 4 Pa at 3.44 Å [AuS₄ tetrahedron, angles 102 to 132°]", "Pa": "6 S (2 at 2.75 and 4 at 2.78 Å) and 4 Au at 3.44 Å [PaS₆ octahedron, angles 84 to 96°]", "S1": "2 Au at 2.66 Å, 2 Pa at 2.75 Å and 2 Cs at 3.50 Å", "S2": "1 Au at 2.42 Å, 2 Pa at 2.78 Å and 3 Cs (1 at 3.55 and 2 at 3.71 Å)"}, "shortest_distances_of_other_pairs_Å": {"Cs–Au": 3.75}, "lowest_mixture_of_other_formulas": [{"formula": "CsPaS3", "space_group": "Pm-3m", "share_of_atoms": 0.833, "formation_energy_eV_per_atom": -1.846, "structure_is_from": "Alexandria"}, {"formula": "Au", "share_of_atoms": 0.167}], "energy_above_that_mixture_meV_per_atom": 114}, "notes_on_the_results": {"notes": ["DFT reaches this structure both by itself and after a learned potential has taken the relaxation's first steps. No distortion of lower symmetry was looked for, except any that an order of spins or orbitals brings, so the crystal may be unstable against one.", "Through its 4 S, Au shares edges with 4 Pa, and corners with 2 Au (Au–S–Au 102°). Through its 6 S, Pa shares edges with 4 Au and 2 Pa, and corners with 2 Pa (Pa–S–Pa 144°). That count leaves out Cs.", "Spin–orbit coupling changes the gap by at most a third, and on average narrows the direct gaps by under a third of the least one, so the bands are taken not to be inverted by it."]}, "run_times": {"relaxation_and_ground_state": ["The learned potential PET-MAD, first guess at the structure, which DFT may not use (12 atoms): 17 s on 4 vCPUs (Intel Xeon).", "r²SCAN+rVV10 single point, 3 runs (12 atoms): from 22 s (120 k-points, light settings) to 45 s (48 k-points, spin-polarised) on 4 vCPUs (Intel Xeon), summing to 1.7 min.", "r²SCAN+rVV10 single point, 16 runs (spin-polarised): from 6 s (12 atoms, 180 k-points, light settings) to 2.0 min (24 atoms, 90 k-points, light settings) on 16 vCPUs, summing to 9.8 min.", "r²SCAN+rVV10 relaxation, 3 runs (spin-polarised): from 21 s (12 atoms, 81 k-points, 5 steps) to 83 s (24 atoms, 36 k-points, 6 steps) on 16 vCPUs (Intel Xeon), summing to 2.2 min.", "r²SCAN+rVV10 single point with band energies, 4 runs (24 atoms, spin-polarised): from 17 s (20 k-points, bands at 16 k-points) to 3.2 min (60 k-points, bands at 86 k-points) on 16 vCPUs, summing to 6.7 min.", "r²SCAN+rVV10+SOC single point with band energies, 2 runs (24 atoms, 20 k-points): 1.9 min (bands at 16 k-points) and 4.0 min (with a search for the band edges over many further k-points) on 16 vCPUs (Intel Xeon).", "Together these used 6.7 vCPU-hours."]}}